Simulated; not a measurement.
{"material": "Hf0.5Zr0.5O2, as a (011) film at -3% biaxial strain", "series": ["Hf0.5Zr0.5O2, in a cell of 32 formula units, as a film at -3% strain: the film's plane changes", "Hf0.5Zr0.5O2, in a cell of 32 formula units, as a (011) film: the strain changes", "Fluorite oxides, in a cell of 32 formula units, as a (011) film at -3% strain: the host changes"], "method": "Plane-wave PAW DFT in our DFT code, with static nuclei, in a neutral periodic cell of 32 formula units, Hf16Zr16O64. Structures were searched with the learned potential PET-MAD, which also proposed the steps, and relaxed on r²SCAN+rVV10's forces at the k-point (¼, ¼, ¼). Values in r²SCAN, PBEsol and LDA are each relaxed again in that functional, on its own lattice, and HSE06's are single points on the r²SCAN+rVV10 structures. Energies, gaps and charges are taken on four k-points that include Γ, after a search for lower electronic states, which also tries spin in the main method, and in the others if the gap is narrow. A gap is between the last filled and the first empty level there, a defect's included. The smooth cutoff is centred at 570 eV, or 510 eV in HSE06. The film is a bulk cell with no surfaces, whose plane is held at this strain from the same composition's stress-free polar phase (positive is tensile). It can stretch and shear out of that plane. The polar phase's long axis is a, its polar and spacer layers alternate along b, and its polar axis is c. Space groups are those of the pure oxides. Each phase was tested for a plateau by relaxing its atoms further, towards 0.001 eV/Å, and then its cell if they moved, and any fall of over 0.5 meV per formula unit was kept. The cations are in one fixed quasi-random arrangement. Coordinations are Hoppe's effective ones, with their weighted bond lengths. Each rival phase is clamped to the same plane, in the lowest of the orientations that fit it best. The polar phase has the film's named orientation, and is listed again in its own lowest one, which is the fair match for its rivals. Lattices are in the first one's axes. The other methods keep the main one's orientations, which needn't be their lowest, as the functionals differ in how far they favour a denser one. A phase that wasn't found may last in an orientation that fits less well. Two cells' levels are lined up by the mean electrostatic potential at their O atoms. There is no vibrational, surface or interface energy.", "known_errors": ["The checks against measurements give mean differences, for r²SCAN+rVV10 unless another method is named. Our marks were set beforehand. A value's is in brackets, and changes between compositions or stresses have to be within 50% of their size, with 80% going the right way.", "The polar phase's lattice constants, against measured ones of HfO2 with Ce, Y or Zr and of ZrO2: 0.6% off on 16 values (mark 1%). This met our marks.", "The HSE06 gap, against a film of Hf0.5Zr0.5O2: 6% too high on 1 value (mark 10%). This met our marks.", "The tetragonal phase's energy over the monoclinic's at 0 K, against the heats of that change in hot HfO2 and ZrO2: 28% too high on 2 values (mark 30%); the change is 98% off. This missed our marks.", "Whether the dopants with which one lab found a high remanent polarisation (Y, La, Sr, Ba, Nd, Sm and Er) favour polar over monoclinic HfO2, at 6.25%, more than those with a low one (Al, Ga, In, Mg, Co and Ni): 42 of 42 pairs go the right way. This met our marks. The order within either group wasn't tested.", "Which way HfO2's phases move with more Y, Sr, Ba, Mg or Ce, against experiment: 5 of 6 go the right way. This met our marks. The wrong one is Mg's.", "Other dopants weren't checked, nor the effects of vacancies or strain.", "VASP's r²SCAN+rVV10 differs by 6% on 23 energies (of 36 meV per formula unit on average).", "In undoped crystals, on 33 energies (of 47 meV per formula unit on average), the differences from the RPA are 6% for r²SCAN+rVV10, 33% for r²SCAN, 13% for PBEsol, 35% for LDA and 50% for HSE06.", "A doped cell's stress-free phases are searched twice, the second time harder. So a lower form may remain.", "Another quasi-random arrangement of the dopants changed 84 energies between phases by 24% on average, and 28 meV per formula unit at most."], "doubts": ["Some of these results are doubtful; see the notes after them."], "energy_over_the_polar_phase_meV_per_formula_unit": {"monoclinic (P2₁/c)": {"r²SCAN+rVV10": -88.6, "r²SCAN": -106.0, "PBEsol": -98.6, "LDA": -84.6, "HSE06": -127.4, "methods_agree_on_the_sign": "yes"}, "antipolar orthorhombic (Pbca)": {"r²SCAN+rVV10": -20.4, "r²SCAN": -17.7, "PBEsol": -16.4, "LDA": -16.8, "HSE06": -15.9, "methods_agree_on_the_sign": "yes"}, "tetragonal (P4₂/nmc)": {"r²SCAN+rVV10": -38.6, "r²SCAN": -54.8, "PBEsol": -51.8, "LDA": -36.2, "HSE06": -73.8, "methods_agree_on_the_sign": "yes"}, "best-oriented polar": {"r²SCAN+rVV10": 0.0, "r²SCAN": 0.0, "PBEsol": 0.0, "LDA": 0.0, "HSE06": 0.0, "methods_agree_on_the_sign": "too close to tell"}}, "lowest_of_these": {"r²SCAN+rVV10": "monoclinic", "r²SCAN": "monoclinic", "PBEsol": "monoclinic", "LDA": "monoclinic", "HSE06": "monoclinic"}, "changes": {"from": "Hf0.5Zr0.5O2, as a (011) film at 0% biaxial strain", "the monoclinic (P2₁/c) phase's energy over that of the polar phase in the film's named orientation, in meV per formula unit": {"r²SCAN+rVV10": -153.9, "r²SCAN": -154.2, "PBEsol": -149.6, "LDA": -155.2, "HSE06": -158.9, "methods_agree_on_the_sign": "yes"}, "the antipolar orthorhombic (Pbca) phase's energy over that of the polar phase in the film's named orientation, in meV per formula unit": {"r²SCAN+rVV10": -4.1, "r²SCAN": -5.4, "PBEsol": -2.8, "LDA": -1.2, "HSE06": -5.7, "methods_agree_on_the_sign": "too close to tell"}, "the tetragonal (P4₂/nmc) phase's energy over that of the polar phase in the film's named orientation, in meV per formula unit": {"r²SCAN+rVV10": -96.9, "r²SCAN": -114.1, "PBEsol": -107.7, "LDA": -85.5, "HSE06": -131.7, "methods_agree_on_the_sign": "yes"}, "the best-oriented polar phase's energy over that of the polar phase in the film's named orientation, in meV per formula unit": {"r²SCAN+rVV10": 0.0, "r²SCAN": 0.0, "PBEsol": 0.0, "LDA": 0.0, "HSE06": 0.0, "methods_agree_on_the_sign": "too close to tell"}, "the polar phase's gap, in eV": {"r²SCAN+rVV10": -0.07, "r²SCAN": -0.07, "PBEsol": -0.08, "LDA": -0.09, "HSE06": -0.07, "methods_agree_on_the_sign": "yes"}, "the polar phase's last filled and first empty levels, in eV": {"HSE06": [0.09, 0.02]}}, "phases": {"polar orthorhombic (Pca2₁)": {"search": "PET-MAD relaxed 1 start, of which 1 kept this phase, and r²SCAN+rVV10 refined 1.", "r²SCAN+rVV10": {"a_b_c_A": [5.093, 5.054, 5.054], "angles_deg": [86.6, 90.0, 90.0], "volume_per_cation_site_A3": 32.46, "by_element": {"Hf": {"coordination": 6.8, "bond_A": 2.113, "bader_charge_e": 2.72}, "Zr": {"coordination": 6.8, "bond_A": 2.126, "bader_charge_e": 2.69}, "O": {"coordination": 3.4, "bond_A": 2.118, "bader_charge_e": -1.35}}, "mean_anion_shifts_from_fluorite_A": {"tetragonal_along_a": 0.336, "polar_along_c": 0.299, "antipolar_along_c": 0.282}, "mean_stress_in_the_plane_GPa": -12.2}, "r²SCAN": {"a_b_c_A": [5.109, 5.064, 5.068], "angles_deg": [86.6, 90.0, 90.0]}, "PBEsol": {"a_b_c_A": [5.085, 5.05, 5.05], "angles_deg": [86.5, 90.0, 90.0]}, "LDA": {"a_b_c_A": [5.042, 5.014, 5.009], "angles_deg": [86.5, 90.0, 90.0]}, "gap_eV": {"r²SCAN+rVV10": 4.51, "r²SCAN": 4.51, "PBEsol": 3.95, "LDA": 3.96, "HSE06": 5.65}}, "monoclinic (P2₁/c)": {"search": "PET-MAD relaxed 2 starts, of which 2 kept this phase, and r²SCAN+rVV10 refined 2.", "r²SCAN+rVV10": {"a_b_c_A": [5.093, 5.386, 5.155], "angles_deg": [82.2, 90.1, 90.0], "volume_per_cation_site_A3": 35.02, "by_element": {"Hf": {"coordination": 6.6, "bond_A": 2.124, "bader_charge_e": 2.73}, "Zr": {"coordination": 6.6, "bond_A": 2.136, "bader_charge_e": 2.69}, "O": {"coordination": 3.4, "bond_A": 2.133, "bader_charge_e": -1.35}}, "mean_stress_in_the_plane_GPa": 1.1}, "r²SCAN": {"a_b_c_A": [5.109, 5.399, 5.165], "angles_deg": [82.2, 90.1, 90.0]}, "PBEsol": {"a_b_c_A": [5.085, 5.379, 5.152], "angles_deg": [82.1, 90.0, 90.0]}, "LDA": {"a_b_c_A": [5.042, 5.336, 5.116], "angles_deg": [82.1, 90.0, 90.0]}, "gap_eV": {"r²SCAN+rVV10": 4.52, "r²SCAN": 4.52, "PBEsol": 3.95, "LDA": 3.94, "HSE06": 5.63}, "last_filled_and_first_empty_levels'_shifts_from_the_polar_phase_eV": {"HSE06": [-0.12, -0.14]}}, "antipolar orthorhombic (Pbca)": {"search": "PET-MAD relaxed 6 starts, of which 6 kept this phase, and r²SCAN+rVV10 refined 4.", "r²SCAN+rVV10": {"a_b_c_A": [5.093, 5.025, 5.052], "angles_deg": [86.9, 90.0, 90.0], "volume_per_cation_site_A3": 32.27, "by_element": {"Hf": {"coordination": 6.8, "bond_A": 2.114, "bader_charge_e": 2.72}, "Zr": {"coordination": 6.8, "bond_A": 2.127, "bader_charge_e": 2.69}, "O": {"coordination": 3.4, "bond_A": 2.119, "bader_charge_e": -1.35}}, "mean_stress_in_the_plane_GPa": -12.5}, "r²SCAN": {"a_b_c_A": [5.109, 5.035, 5.066], "angles_deg": [86.9, 90.0, 90.0]}, "PBEsol": {"a_b_c_A": [5.085, 5.021, 5.047], "angles_deg": [86.8, 90.0, 90.0]}, "LDA": {"a_b_c_A": [5.042, 4.985, 5.006], "angles_deg": [86.8, 90.0, 90.0]}, "gap_eV": {"r²SCAN+rVV10": 4.53, "r²SCAN": 4.53, "PBEsol": 3.97, "LDA": 3.98, "HSE06": 5.69}, "last_filled_and_first_empty_levels'_shifts_from_the_polar_phase_eV": {"HSE06": [-0.14, -0.1]}}, "tetragonal (P4₂/nmc)": {"search": "PET-MAD relaxed 2 starts, of which 1 kept this phase, and r²SCAN+rVV10 refined 1.", "r²SCAN+rVV10": {"a_b_c_A": [5.093, 5.134, 5.376], "angles_deg": [82.5, 90.0, 90.0], "volume_per_cation_site_A3": 34.84, "by_element": {"Hf": {"coordination": 6.3, "bond_A": 2.116, "bader_charge_e": 2.72}, "Zr": {"coordination": 6.5, "bond_A": 2.133, "bader_charge_e": 2.69}, "O": {"coordination": 3.3, "bond_A": 2.127, "bader_charge_e": -1.35}}, "mean_stress_in_the_plane_GPa": 0.6}, "r²SCAN": {"a_b_c_A": [5.109, 5.147, 5.397], "angles_deg": [82.4, 90.0, 90.0]}, "PBEsol": {"a_b_c_A": [5.085, 5.133, 5.375], "angles_deg": [82.4, 90.0, 90.0]}, "LDA": {"a_b_c_A": [5.042, 5.093, 5.322], "angles_deg": [82.5, 90.0, 90.0]}, "gap_eV": {"r²SCAN+rVV10": 4.74, "r²SCAN": 4.76, "PBEsol": 4.21, "LDA": 4.2, "HSE06": 5.89}, "last_filled_and_first_empty_levels'_shifts_from_the_polar_phase_eV": {"HSE06": [-0.23, 0.01]}}, "non-polar orthorhombic (Pbcn)": {"search": "PET-MAD relaxed 2 starts, of which 0 kept this phase, and r²SCAN+rVV10 refined 1.", "not_found": "In r²SCAN+rVV10 it relaxed to a structure nearer to the monoclinic phase. It ended 0.10 Å rms from the pure monoclinic phase, with 0 atoms over 0.7 Å from its sites, and 18% of the way to the Pbcn phase. That end lies at -88.6 meV per formula unit from the polar phase."}, "best-oriented polar": {"search": "PET-MAD relaxed 6 starts, of which 6 kept this phase, and r²SCAN+rVV10 refined 4.", "r²SCAN+rVV10": {"a_b_c_A": [5.093, 5.054, 5.054], "angles_deg": [86.6, 90.0, 90.0], "volume_per_cation_site_A3": 32.46, "by_element": {"Hf": {"coordination": 6.8, "bond_A": 2.113, "bader_charge_e": 2.72}, "Zr": {"coordination": 6.8, "bond_A": 2.126, "bader_charge_e": 2.69}, "O": {"coordination": 3.4, "bond_A": 2.118, "bader_charge_e": -1.35}}, "mean_stress_in_the_plane_GPa": -12.2}, "r²SCAN": {"a_b_c_A": [5.109, 5.064, 5.068], "angles_deg": [86.6, 90.0, 90.0]}, "PBEsol": {"a_b_c_A": [5.085, 5.05, 5.05], "angles_deg": [86.5, 90.0, 90.0]}, "LDA": {"a_b_c_A": [5.042, 5.014, 5.009], "angles_deg": [86.5, 90.0, 90.0]}, "gap_eV": {"r²SCAN+rVV10": 4.51, "r²SCAN": 4.51, "PBEsol": 3.95, "LDA": 3.96, "HSE06": 5.65}, "last_filled_and_first_empty_levels'_shifts_from_the_polar_phase_eV": {"HSE06": [0.0, 0.0]}}}, "r²SCAN+rVV10_structure_of_the_polar_phase": {"cell_A": [[10.186, 0.0, 0.0], [-0.003, 10.104, 0.28], [-0.003, 0.327, 10.102]], "fractional_positions": {"Hf": "0.0142 0.0090 0.0017; 0.0143 0.0098 0.5015; 0.9832 0.2406 0.7475; 0.0143 0.5093 0.5020; 0.9840 0.7413 0.2486; 0.2663 0.2423 0.4984; 0.2662 0.7413 0.4981; 0.4838 0.2418 0.2486; 0.4840 0.2417 0.7485; 0.5146 0.5090 0.0017; 0.5143 0.5089 0.5016; 0.4839 0.7407 0.2482; 0.7353 0.0095 0.7519; 0.7660 0.2406 0.9978; 0.7660 0.2415 0.4987; 0.7663 0.7419 0.9990", "Zr": "0.9842 0.2415 0.2482; 0.0124 0.5081 0.0016; 0.9836 0.7424 0.7483; 0.2363 0.0075 0.2521; 0.2359 0.0088 0.7511; 0.2662 0.2417 0.9978; 0.2367 0.5082 0.2523; 0.2361 0.5076 0.7513; 0.2654 0.7412 0.9980; 0.5140 0.0082 0.0019; 0.5132 0.0091 0.5016; 0.4846 0.7413 0.7479; 0.7364 0.0082 0.2518; 0.7361 0.5078 0.2520; 0.7362 0.5071 0.7520; 0.7662 0.7421 0.4980", "O": "0.1300 0.1467 0.1262; 0.1200 0.1485 0.3774; 0.1292 0.1494 0.6257; 0.1185 0.1482 0.8759; 0.0658 0.4148 0.1855; 0.1825 0.4148 0.4365; 0.0647 0.4141 0.6848; 0.1831 0.4147 0.9358; 0.1297 0.6484 0.1277; 0.1197 0.6494 0.3773; 0.1304 0.6479 0.6258; 0.1191 0.6475 0.8765; 0.0655 0.9140 0.1846; 0.1834 0.9148 0.4368; 0.0649 0.9160 0.6845; 0.1835 0.9155 0.9354; 0.3829 0.1079 0.1275; 0.3675 0.1094 0.3769; 0.3819 0.1090 0.6265; 0.3684 0.1080 0.8762; 0.3140 0.3405 0.1801; 0.4342 0.3433 0.4283; 0.3137 0.3400 0.6792; 0.4356 0.3426 0.9280; 0.3831 0.6069 0.1265; 0.3683 0.6083 0.3770; 0.3820 0.6071 0.6254; 0.3684 0.6065 0.8768; 0.3148 0.8404 0.1801; 0.4352 0.8415 0.4283; 0.3135 0.8409 0.6783; 0.4352 0.8414 0.9292; 0.6303 0.1493 0.1268; 0.6197 0.1501 0.3769; 0.6301 0.1492 0.6272; 0.6204 0.1489 0.8763; 0.5654 0.4144 0.1845; 0.6826 0.4143 0.4361; 0.5648 0.4144 0.6844; 0.6830 0.4137 0.9361; 0.6298 0.6486 0.1265; 0.6190 0.6481 0.3765; 0.6302 0.6470 0.6264; 0.6198 0.6480 0.8778; 0.5660 0.9141 0.1860; 0.6837 0.9158 0.4364; 0.5655 0.9162 0.6864; 0.6843 0.9145 0.9349; 0.8820 0.1069 0.1254; 0.8679 0.1080 0.3774; 0.8815 0.1064 0.6264; 0.8678 0.1064 0.8763; 0.8144 0.3414 0.1767; 0.9338 0.3429 0.4299; 0.8132 0.3392 0.6794; 0.9345 0.3408 0.9270; 0.8821 0.6085 0.1272; 0.8690 0.6076 0.3771; 0.8825 0.6067 0.6268; 0.8665 0.6085 0.8775; 0.8135 0.8398 0.1807; 0.9358 0.8430 0.4289; 0.8129 0.8416 0.6815; 0.9359 0.8413 0.9323"}}, "notes_on_the_results": {"doubts": ["The cell that is listed as tetragonal is so only on average. It has distorted with the cell's own period, and only 0% of the Hf and Zr that could have eight bonds keep them. An undistorted tetragonal phase would lie higher."]}, "run_times": ["one phase's search with PET-MAD, and its r²SCAN+rVV10 relaxations in our DFT code, 5 runs (96 atoms): 59 to 85 s each on 4 vCPUs (AMD EPYC).", "tighter r²SCAN+rVV10 relaxations of the phases in our DFT code, 6 runs (96 atoms): 60 to 124 s each on 8 vCPUs (AMD EPYC 9755, Intel Xeon).", "one phase's r²SCAN+rVV10 relaxations in our DFT code as a clamped film, with starts and steps from PET-MAD, 6 runs (96 atoms): 49 to 306 s each on 8 vCPUs (AMD EPYC 9755, Intel Xeon).", "r²SCAN+rVV10 single points in our DFT code, with a search for lower electronic states and Bader charges (96 atoms): 2,144 s on 8 vCPUs (Intel Xeon 6975P-C).", "the phases, bands and saddle relaxed again in r²SCAN, in our DFT code, with steps from PET-MAD (96 atoms): 2,581 s on 8 vCPUs (AMD EPYC 9755).", "tighter r²SCAN relaxations of the phases in our DFT code (96 atoms): 290 s on 8 vCPUs (AMD EPYC 9755).", "r²SCAN single points in our DFT code, with a search for lower electronic states (96 atoms): 944 s on 8 vCPUs (AMD EPYC 9755).", "the phases, bands and saddle relaxed again in PBEsol, in our DFT code, with steps from PET-MAD (96 atoms): 2,482 s on 8 vCPUs (AMD EPYC 9755).", "tighter PBEsol relaxations of the phases in our DFT code (96 atoms): 311 s on 8 vCPUs (Intel Xeon Platinum 8488C).", "PBEsol single points in our DFT code, with a search for lower electronic states (96 atoms): 169 s on 8 vCPUs (AMD EPYC 9755).", "the phases, bands and saddle relaxed again in LDA, in our DFT code, with steps from PET-MAD (96 atoms): 1,572 s on 8 vCPUs (AMD EPYC 9755).", "tighter LDA relaxations of the phases in our DFT code (96 atoms): 227 s on 8 vCPUs (AMD EPYC 9755).", "LDA single points in our DFT code, with a search for lower electronic states (96 atoms): 208 s on 8 vCPUs (AMD EPYC 9755).", "HSE06 single points in our DFT code, with a search for lower electronic states (96 atoms): 71 s on one H100."]}